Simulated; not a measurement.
{"formula": "ScMgZn17", "space_group": "R3m", "property": "Bader charges", "method": {"name": "r²SCAN, with Bader's analysis of the density", "program": "our DFT code", "known_error": "In our tests on over 100 crystals, our DFT code's and VASP's mean charges of an element differed by 0.01 e in the median, and by about 0.3 e at most, in perchlorates, where our DFT code's match a calculation with all the electrons."}, "notes": ["Sites are numbered by element in the order of the structure's list, and are given only where an element's atoms differ by 0.05 e or more.", "A Bader charge is not an oxidation state: in a salt it's usually smaller, and in an alloy it also counts how the atoms share the space.", "Our own script averages the atoms' charges, and gives any maximum of the density on a bond between two like atoms of a non-metal or metalloid to those atoms.", "Electrons between the atoms, as in an electride, count as an atom's unless the density has a maximum there."], "structure": {"cell": {"a": 8.748, "c": 12.951}, "sites": [["Sc", "3a", 0, 0, -0.0004], ["Mg", "3a", 0, 0, 0.3023], ["Zn", "3a", 0, 0, 0.5632], ["Zn", "3a", 0, 0, 0.7662], ["Zn", "9b", 0.1612, 0.8388, 0.1508], ["Zn", "9b", 0.1684, 0.8316, 0.5012], ["Zn", "9b", 0.1691, 0.8309, 0.8443], ["Zn", "18c", 0.0298, 0.3608, 0.3322]], "relaxed_in": "r²SCAN", "starting_structure": "a calculated one from the Alexandria database"}, "values": {"mean_charges_e": {"Sc": 1.52, "Mg": 1.59, "Zn": -0.18}, "charges_of_unlike_sites_e": {"Zn1": -0.05, "Zn2": -0.12, "Zn3": -0.23, "Zn4": -0.14, "Zn5": -0.24, "Zn6": -0.18}, "mean_basin_volumes_Å3": {"Sc": 12.9, "Mg": 7.2, "Zn": 15.7}}, "ground_state": {"method": "r²SCAN", "program": "our DFT code", "energy_above_hull_meV_per_atom": 22, "magnetic_order": "none"}, "run_times": {"this_property": ["Our DFT code, r²SCAN single point with Bader charges (19 atoms, 400 k-points): 27 s on 16 vCPUs (AMD EPYC)."]}}